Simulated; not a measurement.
{"formula": "Al17O21N3", "space_group": "P1", "property": "point defect", "of": {"defect": "interstitial N"}, "method": {"name": "r²SCAN supercell at one k-point, searched from several starting structures in PBEsol, corrected for its size, and set against HSE06's band edges", "program": "VASP 6.6.1, with our DFT code for the band edges and the permittivity, and pydefect 0.10.1 for the correction"}, "notes": ["Charges from +5 to −3 were calculated, in a supercell of 82 atoms whose images lie 9.6 Å apart. There, at one mean-value k-point, away from Γ, VASP relaxed 43 defect structures with PBEsol, and then, with r²SCAN, the best at each charge that the defect held. A relaxation stops, often at its first step in the second functional, once it is predicted to gain under 4 meV more in the first or 8 meV in the second, and that gain is counted. One that runs out of steps may have up to 50 meV left. The size correction (after Kumagai and Oba) uses a static permittivity of 8.9 to 9.5 by axis.", "The remaining notes are on the crystal's structure and ground state.", "The gap in r²SCAN is typically 20 to 30% too narrow, by our tests."], "caution": "Some of these results are doubtful; see the notes after them.", "values": {"host_band_gap_eV": 5.87, "stable_charges": [3, 2, 1, 0, -1, -3], "further_charges_may_be_stable": true, "transition_levels": [{"charges": "+3/+2", "above_valence_band_eV": 0.49, "below_conduction_band_eV": 5.38}, {"charges": "+2/+1", "above_valence_band_eV": 1.79, "below_conduction_band_eV": 4.08}, {"charges": "+1/0", "above_valence_band_eV": 2.27, "below_conduction_band_eV": 3.59}, {"charges": "0/-1", "above_valence_band_eV": 3.38, "below_conduction_band_eV": 2.48}, {"charges": "-1/-3", "above_valence_band_eV": 3.9, "below_conduction_band_eV": 1.97}], "formation_energy_with_fermi_level_at_valence_band_top_eV": {"+4": 1.39, "+3": 1.26, "+2": 1.76, "+1": 3.55, "0": 5.82, "-1": 9.2, "-3": 17.0}, "formation_energy_with_fermi_level_in_mid_gap_eV": 5.82, "growth_for_these_energies": {"favours_the_defect": "most", "chemical_potentials_from_elements_at_0_K_eV": {"N": -1.03}, "in_equilibrium_with": ["the phases into which the crystal would decompose, in its place", "N₂ gas at 1000 K and 1 bar"]}, "opposite_growth": {"chemical_potentials_from_elements_at_0_K_eV": {"N": -3.26}, "in_equilibrium_with": ["the phases into which the crystal would decompose, in its place", "elemental Al", "solid AlN from the Materials Project"], "adds_to_formation_energy_eV": 2.23}, "unpaired_electrons": {"+3": 0, "+2": 1, "+1": 0, "0": 1, "-1": 0, "-3": 0}, "capture_of_a_carrier": {"charge_before": -1, "captures": "hole", "zero_phonon_line_eV": 3.38, "relaxation_energy_eV": 1.6, "mean_phonon_energy_meV": 79, "huang_rhys_factor": 20.3, "classical_barrier_to_nonradiative_capture_eV": 0.49, "emission_peak_if_radiative_eV": 1.78, "emission_width_at_300_K_eV": 0.88}}, "structure": {"cell": {"a": 5.656, "b": 7.923, "c": 9.643, "alpha": 66.24, "beta": 73, "gamma": 89.6}, "sites": [["Al", "1a", 0, 0, 0], ["Al", "1a", 0.0035, 0.9971, 0.5058], ["Al", "1a", 0.0824, 0.7012, 0.8335], ["Al", "1a", 0.1705, 0.1707, 0.6706], ["Al", "1a", 0.1809, 0.6571, 0.1637], ["Al", "1a", 0.2632, 0.6252, 0.5082], ["Al", "1a", 0.3358, 0.3366, 0.8489], ["Al", "1a", 0.3517, 0.3309, 0.3306], ["Al", "1a", 0.419, 0.0327, 0.1677], ["Al", "1a", 0.5026, 0.9963, 0.5072], ["Al", "1a", 0.5951, 0.9652, 0.8413], ["Al", "1a", 0.6521, 0.6619, 0.6833], ["Al", "1a", 0.6692, 0.6589, 0.1627], ["Al", "1a", 0.744, 0.3687, 0.505], ["Al", "1a", 0.8243, 0.3295, 0.8465], ["Al", "1a", 0.8287, 0.8228, 0.3447], ["Al", "1a", 0.9233, 0.294, 0.1779], ["O", "1a", 0.0096, 0.2475, 0.0021], ["O", "1a", 0.0145, 0.2391, 0.5029], ["O", "1a", 0.1456, 0.904, 0.1723], ["O", "1a", 0.1682, 0.4164, 0.1891], ["O", "1a", 0.1678, 0.4046, 0.6833], ["O", "1a", 0.1694, 0.9242, 0.6612], ["O", "1a", 0.3206, 0.089, 0.843], ["O", "1a", 0.3272, 0.0814, 0.3427], ["O", "1a", 0.338, 0.5754, 0.8327], ["O", "1a", 0.3429, 0.5828, 0.3256], ["O", "1a", 0.4944, 0.7577, 0.0202], ["O", "1a", 0.504, 0.2407, 0.9958], ["O", "1a", 0.6619, 0.4175, 0.6837], ["O", "1a", 0.6679, 0.4205, 0.1813], ["O", "1a", 0.6804, 0.9111, 0.6662], ["O", "1a", 0.6897, 0.9046, 0.1726], ["O", "1a", 0.8415, 0.0676, 0.3468], ["O", "1a", 0.8399, 0.5764, 0.8219], ["O", "1a", 0.8477, 0.5951, 0.326], ["O", "1a", 0.9982, 0.7589, 0.5003], ["O", "1a", 1.0001, 0.7455, 0.0138], ["N", "1a", 0.4823, 0.2355, 0.5063], ["N", "1a", 0.5239, 0.7585, 0.506], ["N", "1a", 0.8615, 0.0944, 0.8359]], "relaxed_in": "r²SCAN", "starting_structure": "a calculated one from the Materials Project"}, "ground_state": {"method": "r²SCAN", "program": "our DFT code", "energy_above_hull_meV_per_atom": 52, "magnetic_order": "none"}, "notes_on_the_results": {"notes": ["Aligned by the mean electrostatic potential, HSE06's valence-band top lies 0.80 eV below r²SCAN's, and its conduction-band bottom 0.07 eV above r²SCAN's, whose gap is 4.99 eV with the supercell's settings. Unless it is said below, a deep level stays put while those edges move, so its depth changes by that edge's shift.", "The level (−1/−3) takes more than one electron at once, but there the charge −2 lies 0.02 eV higher with its hole self-trapped (and its self-interaction taken out), so near that a negative U isn't shown.", "At a charge of −3, it has 4 Al at 1.77 to 1.91 Å, and one O atom has moved 1.9 Å away from it. At a charge of −1, it has 1 N at 1.56 Å and 2 Al at 1.84 to 1.87 Å, and one N atom has moved 0.7 Å away from it. At a charge of 0, with one unpaired electron and 83% of the atoms' spin on two N, it has 1 N at 1.40 Å. At a charge of +1, it has 1 N at 1.27 Å, and one N atom has moved 0.7 Å away from it. At a charge of +2, with one unpaired electron and 82% of the atoms' spin on two N, it has 1 N at 1.18 Å, and one Al atom has moved 1.0 Å away from it.", "These energies put the crystal 52 meV per atom above its competing phases of other formulas, so it is taken as level with them, which narrows the chemical potentials' range or fixes them. From its element at 0 K, whatever else that would form, it costs 1.03 eV less.", "At a charge of −1 the defect can capture a hole from the valence-band top, which frees 3.38 eV. The atoms then move, by 1.8 amu^½ Å in mass-weighted distance, and give 1.60 eV to phonons, so the emission peaks at 1.78 eV. Of that relaxation, 0.44 eV is the correction for the cell's size, mostly for the ions' polarisation beyond it. The motion and its forces are only those within the cell. By the forces that set off that motion, the phonons' mean energy is 79 meV, and so the Huang–Rhys factor is 20. That makes the band 0.84 eV wide at half its height in the cold, and 0.88 eV at 300 K. The two states' parabolas cross 0.49 eV up, which is the classical barrier to capture without light. Any error in HSE06's gap passes into these energies. Stiff modes rule the phonons' mean energy, so the Huang–Rhys factor is a lower bound. The hole is taken from its band's edge, though by this method it first traps itself in this crystal, by 1.18 eV, which would lower the zero-phonon line by as much. In our tests in GaN, this method's emission peaks were 0.15 to 0.9 eV too low.", "With the Fermi level at the valence-band top, the formation energy is 13.12 eV at a charge of −2. By these runs that charge is never stable.", "N₂ and O₂ are taken as no richer than at 1000 K and 1 bar, and all else is at 0 K. With the Fermi level less than 0.20 eV below the conduction-band bottom its energy is below zero, so it would form until it had pushed the Fermi level back. No growth is in equilibrium with so unstable a crystal. Its own atoms' chemical potentials are on average 0.05 eV higher than those that are used, and one element's may be many times that, which would shift the formation energies, but not the levels.", "At a charge of +4, where it isn't stable, the last carriers may be the band's own, which only so small a cell holds near the defect. The size correction reaches 3.5 eV, so the energy at a charge of +4 and +3 is less sure. The level (+3/+2) lies inside r²SCAN's own valence band, and would leave the gap if it moved with that edge to HSE06's. By this method, the last hole at a charge of +3 is bound hardly more deeply, if at all, than one that traps itself in the perfect crystal, which gains 1.18 eV with its self-interaction avoided. So it may belong or pass to the host, and that charge may not be stable. Its structure at a charge of +3 isn't described here, and may differ by bonds that are broken or made. Each charge's spin was chosen at a k-point that splits degenerate levels, and in PBEsol unless another came close there, so a higher one may be the true one. Only its likeliest places were calculated, so a lower one may have been missed. Only the nearest neighbours are listed, so longer bonds may be left out. HSE06 often makes so wide a gap too narrow, by a few tenths of an eV or, in the widest, by over 2 eV, so levels may lie further from one edge or both than is given, and one just inside the true gap may be missed. The edges' error also passes into the formation energies of charged states, and of those with a shallow or localised carrier."], "on_the_method": {"known_error": "This sort of defect wasn't checked systematically, but donors' levels deeper than 0.1 eV were 0.4 eV from measured ones on average, and anion vacancies' 0.6 eV; formation energies were 0.5 eV off for Schottky and Frenkel pairs, nearly all in halides, and a like calculation of neutral oxygen vacancies was 0.8 eV off."}}, "run_times": {"this_property": ["Our DFT code, r²SCAN single point (41 atoms, 36 k-points): 31 s on 4 vCPUs (Intel Xeon 6975P-C).", "Our DFT code, HSE06 single point with band energies (41 atoms, 16 k-points, bands at 2 k-points): 3.2 min on 16 vCPUs (AMD EPYC).", "Our DFT code, r²SCAN single point with band energies (41 atoms, 54 k-points, bands at 4 k-points): 38 s on 4 vCPUs (AMD EPYC 9R45).", "Our DFT code, r²SCAN DFPT Γ-point phonons, permittivity and Born charges with their ground state (41 atoms, 36 k-points, further k-points of its own for the field's response): 2.4 min on 16 vCPUs (AMD EPYC).", "pydefect, finite-size charge corrections, 58 runs: 2 to 3 s each on 4 vCPUs, summing to 2.0 min.", "Its runs, timed or not, include those on the perfect crystal, and any on an element, but not those behind its hull of competing phases."]}}